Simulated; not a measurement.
{"formula": "Ba3Ni2Ga9", "space_group": "Immm", "property": "optical response and colour of a metal", "method": {"name": "r²SCAN", "program": "dft", "known_error": "In our tests on 21 metals, its reflectance near 633 nm missed the measured one by 4 percentage points in the median, but by 19 to 28 in copper, TiN and AuAl₂, and in an earlier test by 38 in VN."}, "notes": ["The spectrum is that of independent particles, without local fields or spin–orbit coupling. The free electrons' damping isn't calculated, but taken as 0.1 eV. The transitions between bands are smeared by 0.1 eV, and their lifetimes, which would smooth peaks and dips, are left out.", "A reflectance is a flat surface's at normal incidence, and the colour is that of its mirror reflection in daylight. They and ε are means over polarisations. The film is free-standing and has that mean ε, and the sunlight is AM1.5G. The sphere is far smaller than the wavelength, and a value for a range is a mean over photon energy. The dip is the lowest clear local minimum from 390 to 750 nm, and its place is only rough.", "The lowest plasmon is taken as the first energy at which ε₁ rises through zero with an ε₂ under 2, or under 5 if that zero is sharp. The strongest peak of energy loss can lie far higher. Over 8 eV ε₁ often grazes zero, so the plasmon can be many eV wide, and another zero could have counted. Its energy hasn't been tested against measurement."], "structure": {"cell": {"a": 4.245, "b": 11.681, "c": 12.355}, "sites": [["Ba", "2a", 0, 0, 0], ["Ba", "4i", 0, 0, 0.2935], ["Ni", "4h", 0, 0.2168, 0.5], ["Ga", "2d", 0.5, 0, 0.5], ["Ga", "8l", 0, 0.2988, 0.1084], ["Ga", "8l", 0, 0.3157, 0.329]], "relaxed_in": "r²SCAN", "starting_structure": "a calculated one from the Alexandria database"}, "values": {"unscreened_plasma_energy_of_free_electrons_eV": 3.14, "least_unscreened_plasma_energy_over_polarisations_eV": 2.63, "polarisation_of_plasmon_and_onset": "along a", "lowest_plasmon_eV": 11.74, "interband_onset_eV": null, "reflectance_percent": {"450 nm": 49, "550 nm": 55, "633 nm": 57, "650 nm": 57}, "permittivity_at_633_nm": {"ε1": -1.8, "ε2": 22}, "dip_in_reflectance": {"wavelength_nm": 400, "reflectance_percent": 48}, "interband_ε2": {"0.5 eV": 47, "0.75 eV": 38, "1 eV": 34, "1.25 eV": 31, "1.5 eV": 29, "2 eV": 21, "3 eV": 13, "5 eV": 7.0}, "plasmonic_quality_−ε1/ε2_at_633_nm": 0.08, "colour_CIELAB": {"L*": 79, "a*": 0, "b*": 6, "C*": 6}, "sunlight_absorbed_by_an_opaque_piece_percent": 43, "daylight_through_a_10_nm_film_percent": 24, "width_of_hyperbolic_range_eV": 0.0, "absorption_of_a_small_sphere_in_water_um2_per_um3": {"400 to 700 nm": 16, "700 to 1350 nm": 5.0}, "mean_interband_ε2_from_800_to_2500_nm": 35}, "ground_state": {"method": "r²SCAN", "program": "dft", "energy_above_hull_meV_per_atom": 112, "magnetic_order": "none"}, "notes_on_the_results": {"notes": ["The free electrons' plasma energy is 3.14 eV (3.9 along a, 2.8 along b and 2.6 along c). The plasmon is given for light polarised along a, where the crystal conducts best. That polarisation's ε₁ first rises through zero at 0.99 eV, but with an ε₂ of 21 that is too damped to count as a plasmon. The lowest zero that is sharp, or has little loss, is the plasmon at 11.74 eV.", "For light polarised along a, the ε₂ of the transitions between bands is already over 1 at 0.3 eV, the lowest energy that is looked at, so no onset is given. A clear window, in which it stays under 1 just above the plasmon, is looked for only where the plasmon lies under 5 eV.", "At 633 nm, by axis, ε is 4.3 + 20i along a, −7.0 + 19i along b and −2.7 + 27i along c. Depending on the polarisation, it reflects 50% along a, 61% along b and 60% along c, a contrast of 11 points.", "The absorption of a small sphere of it in water has no strong, clear peak between 0.5 and 5 eV, but rises to 74 μm² per μm³ by 5 eV. The sphere's plasmon needs ε₁ near −3.5 and a small ε₂.", "From 2.51 eV to 3.60 eV, ε₁ is negative for one polarisation and positive for another, and that is the widest of several such stretches. But to count as hyperbolic it has to be larger in size than ε₂ in both, and no such range is 0.05 eV wide. Within that stretch it comes nearest at 3.16 eV, where ε is 0.40 + 14i along a, 2.4 + 11i along b and −5.8 + 15i along c."]}, "run_times": {"this_property": ["r²SCAN single point with independent-particle optics (14 atoms, 192 k-points, 205 bands, k·p interpolation between the k-points): 4.6 min on 4 vCPUs (Intel Xeon)."]}}